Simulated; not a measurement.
{"formula": "Mg6Pt2In", "space_group": "Immm", "property": "Bader charges", "method": {"name": "r²SCAN, with Bader's analysis of the density", "program": "our DFT code", "known_error": "In our tests on over 100 crystals, our DFT code's and VASP's mean charges of an element differed by 0.01 e in the median, and by about 0.3 e at most, in perchlorates, where our DFT code's match a calculation with all the electrons."}, "notes": ["Sites are numbered by element in the order of the structure's list, and are given only where an element's atoms differ by 0.05 e or more.", "A Bader charge is not an oxidation state: in a salt it's usually smaller, and in an alloy it also counts how the atoms share the space.", "Our own script averages the atoms' charges, and gives any maximum of the density on a bond between two like atoms of a non-metal or metalloid to those atoms.", "Electrons between the atoms, as in an electride, count as an atom's unless the density has a maximum there.", "The values leave out spin–orbit coupling."], "values": {"mean_charges_e": {"Mg": 1.45, "Pt": -3.25, "In": -2.19}, "charges_of_unlike_sites_e": {"Mg1": 1.44, "Mg2": 1.4, "Mg3": 1.5, "Pt1": -3.16, "Pt2": -3.34, "In1": -0.89, "In2": -3.48}, "mean_basin_volumes_Å3": {"Mg": 8.2, "Pt": 43.4, "In": 47.3}}, "structure": {"cell": {"a": 8.426, "b": 8.645, "c": 10.073}, "sites": [["Mg", "8l", 0, 0.1879, 0.1576], ["Mg", "8m", 0.2924, 0, 0.248], ["Mg", "8n", 0.3114, 0.2993, 0], ["Pt", "4e", 0.1812, 0, 0], ["Pt", "4i", 0, 0, 0.3621], ["In", "2b", 0, 0.5, 0.5], ["In", "2d", 0.5, 0, 0.5]], "relaxed_in": "r²SCAN", "starting_structure": "a calculated one from the Alexandria database"}, "ground_state": {"method": "r²SCAN", "program": "our DFT code", "energy_above_hull_meV_per_atom": 61, "magnetic_order": "none"}, "run_times": {"this_property": ["Our DFT code, r²SCAN single point with Bader charges (18 atoms, 256 k-points): 22 s on 16 vCPUs (Intel Xeon)."]}}